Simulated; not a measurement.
{"reaction": "Ge(nPr)4 → Ge(nPr)3 + nPr", "what": "Loss of nPr from tetrapropylgermane as a radical, in the gas", "ligands": {"nPr": "propyl"}, "about": "Each species is calculated as one uncharged molecule in vacuum, in its lowest form found, whatever its form in a real solid, liquid or vapour. Molecules are chosen to fill series, and some have never been made.", "series": ["Loss of nPr from M(nPr)4 as a radical, in the gas", "Loss of X from GeX4 as a radical, in the gas", "Loss of nPr from Ge(nPr)Z3 as a radical, in the gas"], "method": {"program": "The DFT code, in Gaussian basis sets, with all electrons and scalar relativity (X2C).", "structures": "Shapes, conformers and spins were searched with the learned potential OrbMol-v2. The lowest few of each spin were then relaxed in PBE0-D3(BJ), which also gave the harmonic vibrations. That used x2c-TZVPPall on C and H, and the energies' basis on other atoms.", "energies": "Single points on those structures, each with a search for lower electronic states, in x2c-TZVPPall (quadruple zeta from K on) with added diffuse functions, and with no counterpoise correction. Open shells are unrestricted, and so is a singlet where that lowers it. Each species has the spin that is lowest in ωB97M-V, which is the main method. ωB97M(2) is a double hybrid.", "CCSD(T)": "On restricted Hartree–Fock orbitals, in x2c-TZVPPall, plus MP2's change on going to x2c-QZVPPall with added diffuse functions. Hf to Hg instead have cc-pwCVTZ-PP and cc-pwCVQZ-PP, with core potentials. The valence is correlated, with any shells just under it, and the rest is frozen. It isn't extrapolated to a complete basis.", "thermal_terms": "An ideal gas at 1 bar, of rigid rotors with PBE0-D3(BJ)'s unscaled harmonic vibrations. The entropy of modes under about 100 cm⁻¹ is damped by Grimme's formula. Only one conformer counts, so entropies and free energies of floppy molecules are rough. All the methods share these terms, and the spin–orbit shift.", "charges_and_bond_orders": "Intrinsic charges and spin populations come from the DFT code's own form of intrinsic atomic orbitals, and bond orders are Wiberg–Mayer indices in similar orbitals.", "spin_orbit_coupling": "Only degenerate radicals' first-order lowering is counted, from their PBE0 orbitals, or for a free atom from the DFT code's built-in PBE atom."}, "check_against_measurements": "On 36 measured main-group bond enthalpies (nearly all to H, halogens or alkyls, and none of them to Ga or In), ωB97M-V is off by a mean of 10 kJ/mol (3.1%), and passes the marks that were set beforehand. Its changes between like molecules are 18% off, and 40 of the 40 clear ones have the right sign. The other methods' mean errors are PBE0-D3(BJ) 4.7% on 39, r²SCAN-D4 5.4% on 39, ωB97M(2) 3.3%, CCSD(T) 3.3% on 38. Cases that the two ωB97M functionals were probably fitted to don't count for those.", "check_of_the_search": "Of 139 random reactions that were searched again, with 2.5 times the effort and other random starts, 0 of 263 species and 2 of 32 saddles came out over 4 kJ/mol lower. The largest fall in a barrier was 41 kJ/mol (13%). The reaction enthalpies moved by a mean of 0.1 kJ/mol (0.04%). That leaves out 1 whose repeat hadn't ended.", "products_less_reactants": {"enthalpy_at_298_K_kJ_per_mol": {"ωB97M-V": 323.8, "PBE0-D3(BJ)": 311.8, "r²SCAN-D4": 293.8, "ωB97M(2)": 331.9, "CCSD(T)": 329.6}, "agreement": "The 5 values agree on its sign. They span 38 kJ/mol, or 12% of ωB97M-V's.", "its_parts_kJ_per_mol": {"ωB97M-V electronic energy": 338.1, "spin–orbit shift": 0.0, "PBE0-D3(BJ) zero-point energy": -16.5, "heating to 298 K": 2.3}, "PBE0-D3(BJ)_entropy_at_298_K_J_per_mol_K": 218, "ωB97M-V_Gibbs_energy_at_1_bar_kJ_per_mol": {"298 K": 259, "500 K": 212, "700 K": 165}, "D3(BJ)_dispersion's_part_of_PBE0's_value_kJ_per_mol": 15.0}, "the_broken_bond_in_PBE0-D3(BJ)": {"ligand": "nPr", "distances_Å": {"Ge–C": 1.961}, "bond_order": 0.89, "relaxed_force_constant_N_per_m": 246, "ligand's_intrinsic_charge_e": -0.24, "ligand's_Bader_charge_e": -0.39, "electronic_energy_to_part_the_unrelaxed_fragments_kJ_per_mol": 362, "their_relaxation_afterwards_kJ_per_mol": {"the rest": -1, "the ligand": -35}}, "ceilings_on_the_rate": {"method": "A rough ceiling, as no path was searched: the equilibrium constant, times the rate at which the two products would rejoin if every collision of hard spheres 5 Å across did so, and at most kT/h. A barrier to rejoining, a change of spin or the need to line up makes the real rate lower, perhaps by powers of ten. It's the forward rate alone, in the high-pressure limit, so a small molecule at a reactor's pressure can be far slower, and a surface far faster. The rates aren't checked against measurements, and an error of 10 kJ/mol changes one 8-fold at 300 °C. The methods share their entropies, whose error can be tenfold too, and isn't in the spread.", "200 °C": {"log10_of_the_rate_per_s": {"ωB97M-V": -14.3, "PBE0-D3(BJ)": -13.0, "r²SCAN-D4": -11.0, "ωB97M(2)": -15.2, "CCSD(T)": -14.9}, "spread_across_methods_in_powers_of_ten": 4.2, "in_ωB97M-V": {"set_by": "the products' parting", "ΔH_kJ_per_mol": 323, "log10_of_the_prefactor_of_exp(−ΔH/RT)_per_s": 21.4}}, "300 °C": {"log10_of_the_rate_per_s": {"ωB97M-V": -8.0, "PBE0-D3(BJ)": -6.9, "r²SCAN-D4": -5.3, "ωB97M(2)": -8.7, "CCSD(T)": -8.5}, "spread_across_methods_in_powers_of_ten": 3.5, "in_ωB97M-V": {"set_by": "the products' parting", "ΔH_kJ_per_mol": 323, "log10_of_the_prefactor_of_exp(−ΔH/RT)_per_s": 21.4}}, "400 °C": {"log10_of_the_rate_per_s": {"ωB97M-V": -3.6, "PBE0-D3(BJ)": -2.7, "r²SCAN-D4": -1.3, "ωB97M(2)": -4.2, "CCSD(T)": -4.0}, "spread_across_methods_in_powers_of_ten": 3.0, "in_ωB97M-V": {"set_by": "the products' parting", "ΔH_kJ_per_mol": 322, "log10_of_the_prefactor_of_exp(−ΔH/RT)_per_s": 21.4}}}, "species": [{"species": "Ge(nPr)4", "name": "tetrapropylgermane", "formula": "C12H28Ge", "spin": "singlet", "starts_relaxed": {"by the learned potential": 60, "by DFT, until clearly higher": 2}, "in_PBE0-D3(BJ)": {"bonds_to_the_centre": [{"ligand": "nPr", "count": 4, "distances_Å": {"Ge–C": 1.961}, "bond_order": 0.89, "relaxed_force_constant_N_per_m": 246, "ligand's_intrinsic_charge_e": -0.24}], "angles_degrees": {"C–Ge–C": [109, 110]}, "centre's_charge_e": {"intrinsic": 0.96, "Bader": 1.56}, "dipole_moment_D": 0.0, "highest_filled_level_eV": -7.38, "orbital_gap_eV": 7.12, "zero_point_energy_kJ_per_mol": 986.2, "entropy_at_298_K_J_per_mol_K": 591, "strongest_harmonic_infrared_bands_[cm⁻¹,km/mol]": [[696, 61], [1090, 91], [3041, 283], [3087, 75], [3113, 328]], "atoms_Å": "Ge 0.000 0.000 0.000; C -2.136 -1.728 3.332; C -1.076 -0.984 2.537; C -1.358 -0.959 1.041; H -1.914 -1.729 4.401; H -3.119 -1.270 3.194; H -2.211 -2.768 3.004; H -0.998 0.042 2.912; H -0.098 -1.442 2.720; H -1.429 -1.981 0.652; H -2.328 -0.492 0.847; C 0.021 0.800 -4.244; C 0.464 0.747 -2.790; C -0.558 0.082 -1.878; H -0.153 -0.206 -4.634; H 0.770 1.279 -4.878; H -0.912 1.358 -4.347; H 1.418 0.215 -2.723; H 0.666 1.764 -2.437; H -1.514 0.614 -1.928; H -0.760 -0.939 -2.218; C 3.046 -3.034 -0.409; C 1.708 -2.321 -0.510; C 1.719 -0.936 0.122; H 3.832 -2.458 -0.903; H 3.015 -4.023 -0.872; H 3.342 -3.163 0.635; H 0.934 -2.935 -0.038; H 1.420 -2.241 -1.564; H 2.482 -0.311 -0.352; H 1.997 -1.005 1.179; C -0.938 4.014 1.286; C -1.103 2.610 0.728; C 0.197 1.817 0.712; H -0.566 3.984 2.313; H -0.220 4.587 0.694; H -1.883 4.563 1.288; H -1.510 2.670 -0.287; H -1.853 2.073 1.317; H 0.952 2.339 0.116; H 0.607 1.743 1.725"}}, {"species": "Ge(nPr)3", "name": "tripropylgermanium", "formula": "C9H21Ge", "spin": "doublet", "⟨S²⟩_in_ωB97M-V": 0.751, "starts_relaxed": {"by the learned potential": 60, "by DFT, until clearly higher": 2}, "in_PBE0-D3(BJ)": {"bonds_to_the_centre": [{"ligand": "nPr", "count": 3, "distances_Å": {"Ge–C": 1.974}, "bond_order": 0.92, "relaxed_force_constant_N_per_m": 225, "ligand's_intrinsic_charge_e": -0.22}], "angles_degrees": {"C–Ge–C": [109]}, "centre's_charge_e": {"intrinsic": 0.64, "Bader": 1.07}, "centre's_intrinsic_spin_population": 0.84, "dipole_moment_D": 0.75, "highest_filled_level_eV": -5.09, "orbital_gap_eV": 3.22, "zero_point_energy_kJ_per_mol": 738.0, "entropy_at_298_K_J_per_mol_K": 523, "strongest_harmonic_infrared_bands_[cm⁻¹,km/mol]": [[1491, 36], [3037, 124], [3055, 46], [3106, 67], [3115, 191]], "atoms_Å": "Ge 0.000 0.000 0.000; C 1.927 2.709 2.776; C 1.051 2.202 1.642; C 1.080 0.688 1.502; H 1.606 2.294 3.735; H 1.893 3.798 2.856; H 2.969 2.418 2.625; H 0.020 2.535 1.800; H 1.373 2.665 0.704; H 0.738 0.208 2.423; H 2.107 0.340 1.334; C 2.387 1.583 -3.231; C 1.993 0.856 -1.954; C 0.503 0.965 -1.648; H 3.457 1.494 -3.432; H 1.849 1.176 -4.092; H 2.144 2.646 -3.164; H 2.277 -0.199 -2.036; H 2.572 1.257 -1.116; H -0.088 0.564 -2.475; H 0.212 2.013 -1.537; C -1.560 -2.449 -1.779; C -0.054 -2.488 -1.585; C 0.394 -1.924 -0.245; H -2.069 -3.017 -0.996; H -1.938 -1.424 -1.734; H -1.852 -2.871 -2.743; H 0.294 -3.523 -1.680; H 0.431 -1.937 -2.397; H -0.064 -2.478 0.579; H 1.478 -2.025 -0.124"}}, {"species": "nPr", "name": "propyl radical", "formula": "C3H7", "smiles": "[CH2]CC", "spin": "doublet", "⟨S²⟩_in_ωB97M-V": 0.753}], "run_times": ["search over shapes, conformers and spins, with the learned potential OrbMol-v2, 3 runs (10 to 41 atoms): 22 to 843 s each on 4 vCPUs (AMD EPYC).", "PBE0-D3(BJ) relaxations and vibrations, in the DFT code, 2 runs (31 to 41 atoms): 392 to 455 s each on 16 vCPUs (AMD EPYC).", "single points in four functionals, with PBE0's charges and bond orders, in the DFT code, 2 runs (31 to 41 atoms): 74 to 267 s each on 16 vCPUs (AMD EPYC).", "PBE0-D3(BJ) relaxations and vibrations, in the DFT code (10 atoms): 15 s on 4 vCPUs (AMD EPYC).", "single points in four functionals, with PBE0's charges and bond orders, in the DFT code (10 atoms): 35 s on 4 vCPUs (AMD EPYC).", "CCSD(T) in a triple-zeta basis, and MP2 in a quadruple-zeta one, in the DFT code, 2 runs (31 to 41 atoms): 75 to 87 s each on one H200.", "CCSD(T) in a triple-zeta basis, and MP2 in a quadruple-zeta one, in the DFT code (10 atoms): 22 s on 8 vCPUs (AMD EPYC).", "PBE0-D3(BJ) single points of the two unrelaxed fragments, in the DFT code (31 atoms): 16 s on 16 vCPUs (AMD EPYC)."]}